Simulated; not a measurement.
{"formula": "Rh2ZrSn", "space_group": "I4/mmm", "property": "optical response and colour of a metal", "method": {"name": "r²SCAN", "program": "dft", "known_error": "In our tests on 21 metals, its reflectance near 633 nm missed the measured one by 4 percentage points in the median, but by 19 to 28 in copper, TiN and AuAl₂, and in an earlier test by 38 in VN."}, "notes": ["The spectrum is that of independent particles, without local fields or spin–orbit coupling. The free electrons' damping isn't calculated, but taken as 0.1 eV. The transitions between bands are smeared by 0.1 eV, and their lifetimes, which would smooth peaks and dips, are left out.", "A reflectance is a flat surface's at normal incidence, and the colour is that of its mirror reflection in daylight. They and ε are means over polarisations. The film is free-standing and has that mean ε, and the sunlight is AM1.5G. The sphere is far smaller than the wavelength, and a value for a range is a mean over photon energy.", "The lowest plasmon is taken as the first energy at which ε₁ rises through zero with an ε₂ under 2, or under 5 if that zero is sharp. The strongest peak of energy loss can lie far higher. Over 8 eV ε₁ often grazes zero, so the plasmon can be many eV wide, and another zero could have counted. Its energy hasn't been tested against measurement."], "structure": {"cell": {"a": 4.268, "c": 7.435}, "sites": [["Rh", "4d", 0, 0.5, 0.25], ["Zr", "2a", 0, 0, 0], ["Sn", "2b", 0, 0, 0.5]], "relaxed_in": "r²SCAN", "starting_structure": "a calculated one from the Open Quantum Materials Database"}, "values": {"unscreened_plasma_energy_of_free_electrons_eV": 2.85, "least_unscreened_plasma_energy_over_polarisations_eV": 2.01, "polarisation_of_plasmon_and_onset": "along c", "lowest_plasmon_eV": 14.33, "interband_onset_eV": null, "reflectance_percent": {"450 nm": 56, "550 nm": 55, "633 nm": 50, "650 nm": 49}, "permittivity_at_633_nm": {"ε1": 18, "ε2": 20}, "interband_ε2": {"0.5 eV": 32, "0.75 eV": 15, "1 eV": 15, "1.25 eV": 18, "1.5 eV": 19, "2 eV": 21, "3 eV": 16, "5 eV": 14}, "colour_CIELAB": {"L*": 78, "a*": -3, "b*": 0, "C*": 3}, "sunlight_absorbed_by_an_opaque_piece_percent": 49, "daylight_through_a_10_nm_film_percent": 16, "width_of_hyperbolic_range_eV": 0.02, "absorption_of_a_small_sphere_in_water_um2_per_um3": {"400 to 700 nm": 9.6, "700 to 1350 nm": 3.5}, "mean_interband_ε2_from_800_to_2500_nm": 18}, "ground_state": {"method": "r²SCAN", "program": "dft", "energy_above_hull_meV_per_atom": 4, "magnetic_order": "none"}, "notes_on_the_results": {"notes": ["The free electrons' plasma energy is 2.85 eV (2.0 across c and 4.0 along c). The plasmon is given for light polarised along c, where the crystal conducts best. That polarisation's ε₁ first rises through zero at 0.91 eV, but with an ε₂ of 14 that is too damped to count as a plasmon. The lowest zero that is sharp, or has little loss, is the plasmon at 14.33 eV.", "Up to 8 eV, the mean ε₂ of the transitions between bands has local peaks of 28 at 2.2 eV and 18 at 3.9 eV. For light polarised along c, the ε₂ of the transitions between bands is already over 1 at 0.3 eV, the lowest energy that is looked at, so no onset is given. A clear window, in which it stays under 1 just above the plasmon, is looked for only where the plasmon lies under 5 eV.", "At 633 nm, depending on the polarisation, it reflects 49% across c and 52% along c, a contrast of 4 points by the unrounded values.", "The absorption of a small sphere of it in water has no strong, clear peak between 0.5 and 5 eV, but rises to 38 μm² per μm³ by 5 eV. The sphere's plasmon needs ε₁ near −3.5 and a small ε₂.", "From 0.34 eV to 0.90 eV, ε₁ is negative for one polarisation and positive for another, and that is the widest of several such stretches. But to count as hyperbolic it has to be larger in size than ε₂ in both, and no such range is 0.05 eV wide. Within that stretch it comes nearest at 0.77 eV, where ε is 16 + 15i across c and −18 + 17i along c."]}, "run_times": {"this_property": ["r²SCAN single point with independent-particle optics (4 atoms, 800 k-points, 36 empty bands, k·p interpolation between the k-points): 9.0 min on 4 vCPUs (AMD EPYC)."]}}